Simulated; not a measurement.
{"formula": "YbP", "space_group": "Fm-3m", "property": "the elastic constants, and the bulk, shear and Young's moduli", "method": {"name": "small strains, starting from the crystal as relaxed in optB88-vdW", "program": "VASP 6.6.1", "run_in": "optB88-vdW", "as_run": ["VASP strained the relaxed crystal, in optB88-vdW."], "in_general": "The cell is strained slightly along each independent direction, its atoms are relaxed, and the elastic constants are read from the stresses, in the ground state's own method and magnetic order. The moduli are Hill's means for a dense polycrystal at 0 K. They say how a perfect crystal gives at first, and nothing of when it yields or breaks. Our DFT code, VASP or ABINIT gives the forces and stresses, and our own scripts fit the constants to them. Outside our DFT code they also relax the atoms, and they correct VASP's stress for its cutoff."}, "notes": ["VASP strained the relaxed crystal, in optB88-vdW."], "values": {"bulk_modulus_in_GPa": 70, "shear_modulus_in_GPa": 41, "Young's_modulus_in_GPa": 102}, "structure": {"cell": {"a": 5.611}, "sites": [["Yb", "4a", 0, 0, 0], ["P", "4b", 0.5, 0.5, 0.5]], "relaxed_in": "optB88-vdW", "starting_structure": "a calculated one from the Materials Project"}, "notes_on_the_results": {"notes": ["Elastic constants in GPa (atoms relaxed under strains of about 2%): C₁₁ = 174, C₁₂ = 17.5, C₄₄ = 25.3.", "A polycrystal, by Hill's mean: bulk modulus 69.6 GPa, shear modulus 40.6 GPa, Young's modulus 102 GPa, Poisson's ratio 0.26."]}, "run_times": {"this_calculation": ["The learned potential PET-OMat, finite-difference Hessian to precondition DFT's relaxation, 2 runs (2 atoms): 1 s each on 4 vCPUs (AMD EPYC).", "VASP, optB88-vdW relaxation in a fixed cell for the elastic constants, 2 runs (2 atoms, 21×21×21 k-mesh, 1 step): 3.0 to 3.3 min each on 16 vCPUs.", "Together these used 1.7 vCPU-hours."]}}